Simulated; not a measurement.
{"formula": "Ag7NbS6", "space_group": "P1", "property": "refractive index and optical absorption", "method": {"name": "r²SCAN by independent particles, moved to HSE06's gap, without excitons, local fields, phonons or spin–orbit coupling", "program": "dft", "known_error": "In our tests on 54 crystals with direct gaps over 1.2 eV, it missed the refractive index measured below the gap by 3% on average, while Abbe numbers were about a quarter too high, and absorption near the edge was often only half the measured."}, "notes": ["The onsets share the error of HSE06's gap. In our tests on nine compounds of Cu with an early transition metal, HSE06 was usually too wide, by 0.3 eV on average, and in two such oxides of Ag it was within 0.25.", "The remaining notes are on the crystal's structure and ground state.", "r²SCAN puts Cu's and Ag's filled d levels too high, so such a compound's gap is typically 0.6 to 1.1 eV too narrow, and can close."], "caution": "Some of these results are doubtful; see the notes after them.", "values": {"refractive_index_at_long_wavelengths": 2.84, "electronic_permittivity": 8.07, "refractive_index_at_589_nm": 3.41, "refractive_index_at_589_nm_by_polarisation": {"at 21° from a": 3.25, "at 62° from b": 3.45, "at 29° from b": 3.52}, "birefringence_at_long_wavelengths": 0.139, "birefringence_at_589_nm": 0.272, "abbe_number": null, "onset_of_direct_absorption_at_1_per_μm_eV": 1.66, "onset_above_band_gap_eV": 0.13, "onset_of_direct_absorption_at_10_per_μm_eV": 2.31, "direct_absorption_at_589_nm_per_μm": 4.1, "efficiency_of_an_ideal_solar_cell_0.5_μm_thick_by_direct_absorption_percent": 26.7}, "structure": {"cell": {"a": 7.282, "b": 7.412, "c": 7.423, "alpha": 115.79, "beta": 118.73, "gamma": 93.5}, "sites": [["Ag", "1a", 0, 0, 0], ["Ag", "1a", 0.0437, 0.6694, 0.1599], ["Ag", "1a", 0.3225, 0.4971, 0.6529], ["Ag", "1a", 0.528, 0.8174, 0.5908], ["Ag", "1a", 0.6766, 0.1045, 0.1155], ["Ag", "1a", 0.7653, 0.552, 0.3891], ["Ag", "1a", 0.9189, 0.344, 0.6737], ["Nb", "1a", 0.2186, 0.0875, 0.6916], ["S", "1a", -0.0025, 0.3704, 0.2298], ["S", "1a", 0.2823, 0.8986, 0.8816], ["S", "1a", 0.357, 0.04, 0.4554], ["S", "1a", 0.3487, 0.4455, 0.9808], ["S", "1a", 0.7276, 0.6081, 0.7391], ["S", "1a", 0.8357, 0.952, 0.4205]], "relaxed_in": "r²SCAN", "starting_structure": "a calculated one from the Alexandria database"}, "ground_state": {"method": "r²SCAN", "program": "dft", "energy_above_hull_meV_per_atom": 36, "magnetic_order": "none"}, "notes_on_the_results": {"notes": ["Every transition is moved up by 0.58 eV, which makes the least direct gap 1.53 eV, as in HSE06. That is also its band gap.", "The transition across r²SCAN's least direct gap, at Γ, is weak: its Kane energy 2|p|²/m is 0.96 eV, as a mean over polarisations. The first transition at that point whose mean Kane energy is 1 eV or more lies 0.83 eV higher.", "Some polarisation reaches 1 per μm at 1.55 eV, and at 2.07 eV all of them do, a spread of 0.52 eV. The first polarisation lies at 32° from a and the last at 48° from b, 80° apart.", "Up to 9 eV, the mean ε₂, smoothed by 0.1 eV, has peaks of 8.0 at 4.0 eV and 8.0 at 5.3 eV.", "Light of 589 nm lies above the direct gap, so the index there is the real part of a complex one, which we haven't tested and which can change fast with the wavelength. The mean index rises by 0.1330 from 656 to 486 nm, for an Abbe number of 18.1, which doesn't count, since the crystal absorbs at or near those wavelengths.", "Sunlight (AM1.5G) offers 27.9 mA/cm² above the band gap of 1.53 eV, of which a film 500 nm thick on a mirror, with no reflection at its front, absorbs 23.6. With only the radiative loss of a perfect absorber with that gap, a film's efficiency would be 26.7%."]}, "run_times": {"this_property": ["HSE06 single point with band energies (14 atoms, 4×4×4 k-mesh, bands at 1 k-point): 46 s on 32 vCPUs (AMD EPYC).", "r²SCAN single point with independent-particle optics (14 atoms, 5×5×5 k-mesh, 153 bands, k·p interpolation between the k-points): 64 s on 16 vCPUs (AMD EPYC).", "r²SCAN single point with independent-particle optics (14 atoms, 5×5×5 k-mesh, 1 k-point for the optics, 26 empty bands): 33 s on 16 vCPUs (AMD EPYC).", "Together these used 50 vCPU-minutes."]}}